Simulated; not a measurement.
{"material": "amorphous LaScO₃ on Si", "family": "amorphous insulators on silicon, germanium and other cubic channels", "design": {"channel": "Si", "host": "La", "guest": "Sc", "share": 0.5, "nitrogen": 0}, "what": "one cell of amorphous LaScO₃", "formula": "La20Sc20O60", "method": "Quenched from the melt with the learned potential PET-MAD, which also gave the vibrations, and relaxed with its cell in r²SCAN (our DFT code). The gap with vibrations is from one snapshot, so its difference from the gap at rest is noisy. A gap is at Γ. It passes over one filled level for every 20 anions, and up to as many empty ones that are spread over fewer than ten atoms. The optical permittivity is from r²SCAN in VASP.", "check_against_measurements": {"summary": "This method failed its check, against internal photoemission from one group on 12 channels and photoemission from seven groups on silicon. Between channels, a change in the insulator's conduction edge over the channel's valence edge was 0.68 eV off (root mean square), where 0.5 was allowed and predicting no change gives 0.70. A change of insulator was 0.69 eV off for electrons, against 0.64, and 0.87 for holes, against 0.92. Without silica, both were about twice as far off as predicting no change. Against internal photoemission, the conduction edges of insulators other than silica lay 0.5 eV too low on silicon, on average, and 0.5 eV too high on germanium. Barriers for holes were 0.7 eV too high on average, and Al₂O₃'s and HfO₂'s on silicon 0.9 to 2.3 eV too high. Nine of the alloy channels weren't compared, SiGe among them. The channel's gap, which the barrier for electrons subtracts, is unchecked, as are the density, the permittivity and the bonds.", "properties": {}}, "caveats": ["By our own rule, a cell is partly crystallised if its cations' strongest Bragg peak is over half a perfect crystal's. Glassy ones have 0.15 to 0.4 of it, and some lie between.", "The hybrid's gaps of these glasses can miss those of real films by about 2 eV either way. Silica's is 9.9 eV against a measured 8.9 (Afanas'ev and Stesmans, 2000)."], "quench_ps": 14.1, "partly_crystallised": false, "density_g_cm3": 4.922, "optical_permittivity_zz": 4.083, "gap_ev": {"r2scan": 3.955, "hse06": 5.014, "dielectric_dependent_pbe0": 5.714, "dielectric_dependent_pbe0_with_vibrations": 5.523}, "cations": {"La": {"anions_around": 6.5, "median_bond_angstrom": 2.457}, "Sc": {"anions_around": 5.3, "median_bond_angstrom": 2.083}}, "largest_force_left_ev_angstrom": 0.032, "structure_from_learned_potential": {"lattice_angstrom": [[11.65, 0.0, 0.0], [0.0, 11.65, 0.0], [0.0, 0.0, 11.65]], "sites_fractional": [["O", 0.9943, 0.3675, 0.5458], ["Sc", 0.1443, 0.3519, 0.4621], ["O", 0.9721, 0.5912, 0.0716], ["O", 0.913, 0.3883, 0.8679], ["La", 0.9971, 0.2711, 0.7261], ["Sc", 0.0255, 0.2086, 0.1692], ["O", 0.7418, 0.1697, 0.4094], ["Sc", 0.7244, 0.0051, 0.3914], ["O", 0.7874, 0.6976, 0.4292], ["O", 0.8808, 0.6804, 0.6739], ["La", 0.3282, 0.4203, 0.2139], ["O", 0.243, 0.2247, 0.5055], ["Sc", 0.0636, 0.6942, 0.7009], ["O", 0.1475, 0.3825, 0.846], ["O", 0.5516, 0.2541, 0.567], ["La", 0.3743, 0.7744, 0.1476], ["La", 0.5924, 0.3054, 0.3672], ["La", 0.8569, 0.4838, 0.1966], ["O", 0.9967, 0.1089, 0.0048], ["La", 0.71, 0.8031, 0.0853], ["O", 0.1345, 0.8015, 0.3813], ["O", 0.1887, 0.4915, 0.0679], ["Sc", 0.01, 0.739, 0.9831], ["La", 0.7087, 0.1434, 0.6674], ["O", 0.3513, 0.2323, 0.7725], ["O", 0.4481, 0.1412, 0.9988], ["O", 0.5485, 0.1116, 0.7743], ["O", 0.8329, 0.1789, 0.8326], ["O", 0.7628, 0.9335, 0.241], ["Sc", 0.1965, 0.638, 0.4189], ["Sc", 0.9024, 0.0171, 0.8639], ["O", 0.2434, 0.4644, 0.3936], ["La", 0.5535, 0.4519, 0.6464], ["O", 0.0308, 0.8822, 0.8895], ["O", 0.8074, 0.4008, 0.3777], ["O", 0.8966, 0.1666, 0.5822], ["O", 0.5539, 0.4708, 0.4564], ["O", 0.9398, 0.8331, 0.1193], ["O", 0.0925, 0.0172, 0.4836], ["Sc", 0.8695, 0.0203, 0.1315], ["La", 0.8972, 0.5482, 0.5102], ["La", 0.607, 0.6268, 0.3552], ["La", 0.1323, 0.9598, 0.0725], ["O", 0.5981, 0.9666, 0.5002], ["O", 0.2145, 0.1907, 0.1365], ["O", 0.0502, 0.2639, 0.3382], ["Sc", 0.4917, 0.2575, 0.8699], ["O", 0.7094, 0.621, 0.1747], ["La", 0.9455, 0.8133, 0.3301], ["Sc", 0.3804, 0.124, 0.1511], ["O", 0.55, 0.732, 0.534], ["O", 0.0223, 0.613, 0.8552], ["O", 0.5161, 0.8226, 0.7605], ["O", 0.31, 0.9351, 0.6826], ["O", 0.2773, 0.6309, 0.2505], ["O", 0.3118, 0.9697, 0.1785], ["O", 0.8493, 0.9276, 0.4779], ["Sc", 0.4663, 0.8582, 0.4473], ["La", 0.8102, 0.5462, 0.8133], ["O", 0.444, 0.5995, 0.7595], ["O", 0.5174, 0.4581, 0.2209], ["O", 0.3923, 0.3718, 0.974], ["La", 0.3924, 0.1311, 0.6017], ["O", 0.0274, 0.035, 0.2294], ["O", 0.7497, 0.3894, 0.0539], ["Sc", 0.041, 0.464, 0.9626], ["O", 0.68, 0.654, 0.9253], ["La", 0.7251, 0.808, 0.6055], ["Sc", 0.893, 0.2592, 0.4314], ["O", 0.3373, 0.9828, 0.4509], ["Sc", 0.1598, 0.9378, 0.7792], ["O", 0.5083, 0.7961, 0.2941], ["O", 0.821, 0.9689, 0.7113], ["O", 0.0524, 0.0743, 0.7473], ["Sc", 0.381, 0.7456, 0.6742], ["O", 0.8495, 0.1875, 0.158], ["O", 0.2336, 0.7185, 0.767], ["La", 0.2319, 0.2262, 0.9299], ["O", 0.9877, 0.3494, 0.0803], ["Sc", 0.2028, 0.8839, 0.5209], ["O", 0.0219, 0.6014, 0.3129], ["O", 0.4244, 0.6261, 0.004], ["O", 0.7904, 0.9663, 0.9876], ["O", 0.0942, 0.6046, 0.5604], ["O", 0.1643, 0.7506, 0.0637], ["Sc", 0.8514, 0.2673, 0.9907], ["La", 0.4461, 0.9766, 0.8712], ["Sc", 0.5261, 0.7068, 0.8846], ["La", 0.2885, 0.5422, 0.883], ["O", 0.3176, 0.7455, 0.5108], ["La", 0.2013, 0.0941, 0.35], ["O", 0.7488, 0.4782, 0.6437], ["O", 0.4204, 0.2249, 0.2791], ["O", 0.603, 0.381, 0.8367], ["O", 0.0727, 0.8585, 0.6431], ["Sc", 0.9641, 0.0018, 0.5971], ["La", 0.5792, 0.4791, 0.034], ["O", 0.5222, 0.8394, 0.0068], ["Sc", 0.1242, 0.6158, 0.1697], ["O", 0.2464, 0.0133, 0.9134]]}, "structure_after_r2scan": {"lattice_angstrom": [[11.227, -0.375, -0.084], [-0.375, 11.839, -0.31], [-0.084, -0.31, 11.791]], "sites_fractional": [["O", 0.9935, 0.3652, 0.5419], ["Sc", 0.1521, 0.3627, 0.4657], ["O", 0.9667, 0.593, 0.0615], ["O", 0.886, 0.3879, 0.8922], ["La", 0.9561, 0.291, 0.7265], ["Sc", 0.0294, 0.2114, 0.1697], ["O", 0.7338, 0.1568, 0.4034], ["Sc", 0.722, 0.9924, 0.3859], ["O", 0.7881, 0.6857, 0.4289], ["O", 0.8631, 0.6687, 0.6809], ["La", 0.311, 0.4083, 0.2129], ["O", 0.2671, 0.2519, 0.4929], ["Sc", 0.058, 0.7012, 0.6943], ["O", 0.125, 0.3811, 0.8389], ["O", 0.5469, 0.2482, 0.5605], ["La", 0.3825, 0.7975, 0.1507], ["La", 0.5963, 0.3031, 0.3696], ["La", 0.8581, 0.488, 0.2042], ["O", 0.0015, 0.1058, 0.004], ["La", 0.7129, 0.7939, 0.0846], ["O", 0.1273, 0.8147, 0.3836], ["O", 0.1911, 0.4925, 0.0608], ["Sc", 0.0149, 0.7393, 0.9763], ["La", 0.6938, 0.1209, 0.6456], ["O", 0.354, 0.2645, 0.7871], ["O", 0.5107, 0.1211, 0.9982], ["O", 0.5326, 0.1191, 0.7631], ["O", 0.8167, 0.1714, 0.8419], ["O", 0.7693, 0.9266, 0.2378], ["Sc", 0.1833, 0.6492, 0.4097], ["Sc", 0.8948, 0.0231, 0.8635], ["O", 0.2377, 0.4824, 0.3891], ["La", 0.5584, 0.4235, 0.659], ["O", 0.0363, 0.8781, 0.8839], ["O", 0.8165, 0.3816, 0.3675], ["O", 0.8924, 0.161, 0.5755], ["O", 0.6143, 0.476, 0.4815], ["O", 0.9412, 0.8298, 0.1091], ["O", 0.1186, 0.0394, 0.5027], ["Sc", 0.8725, 0.0156, 0.1284], ["La", 0.8685, 0.5274, 0.5186], ["La", 0.5895, 0.6236, 0.3593], ["La", 0.1379, 0.9677, 0.0695], ["O", 0.6121, 0.962, 0.5178], ["O", 0.2103, 0.2013, 0.1298], ["O", 0.0625, 0.2648, 0.3384], ["Sc", 0.4996, 0.2501, 0.8872], ["O", 0.703, 0.6181, 0.1804], ["La", 0.9378, 0.8034, 0.3239], ["Sc", 0.3938, 0.1526, 0.1193], ["O", 0.5416, 0.7317, 0.5332], ["O", 0.0317, 0.6086, 0.8482], ["O", 0.5199, 0.8109, 0.7581], ["O", 0.3054, 0.9574, 0.6863], ["O", 0.2829, 0.6525, 0.2495], ["O", 0.3243, 0.9909, 0.1654], ["O", 0.856, 0.9275, 0.4698], ["Sc", 0.4665, 0.8644, 0.453], ["La", 0.8069, 0.5437, 0.8259], ["O", 0.4437, 0.5826, 0.7402], ["O", 0.5049, 0.4622, 0.2439], ["O", 0.4003, 0.314, 0.0267], ["La", 0.3666, 0.1429, 0.6193], ["O", 0.0344, 0.0423, 0.2263], ["O", 0.7268, 0.3731, 0.0833], ["Sc", 0.0325, 0.4598, 0.9702], ["O", 0.6759, 0.649, 0.9316], ["La", 0.7342, 0.8044, 0.6038], ["Sc", 0.8988, 0.2493, 0.4252], ["O", 0.3495, 0.9898, 0.4521], ["Sc", 0.1548, 0.958, 0.7797], ["O", 0.5234, 0.8149, 0.3013], ["O", 0.8217, 0.9673, 0.7051], ["O", 0.0553, 0.0918, 0.7562], ["Sc", 0.3992, 0.721, 0.655], ["O", 0.8463, 0.177, 0.1567], ["O", 0.2404, 0.707, 0.7476], ["La", 0.2051, 0.2287, 0.9219], ["O", 0.982, 0.35, 0.0893], ["Sc", 0.2062, 0.896, 0.5257], ["O", 0.0284, 0.6075, 0.2956], ["O", 0.4165, 0.6115, 0.9869], ["O", 0.7895, 0.9548, 0.9829], ["O", 0.0743, 0.6145, 0.5492], ["O", 0.1751, 0.7574, 0.0566], ["Sc", 0.8285, 0.2631, 0.0053], ["La", 0.4585, 0.9709, 0.8685], ["Sc", 0.5221, 0.6971, 0.8806], ["La", 0.2659, 0.5521, 0.8563], ["O", 0.3134, 0.7571, 0.5064], ["La", 0.2239, 0.1026, 0.3454], ["O", 0.7787, 0.4209, 0.6694], ["O", 0.419, 0.2258, 0.2715], ["O", 0.5958, 0.3938, 0.8573], ["O", 0.0673, 0.8654, 0.6423], ["Sc", 0.9715, 0.0124, 0.5939], ["La", 0.5702, 0.482, 0.0509], ["O", 0.5203, 0.8293, 0.0016], ["Sc", 0.1353, 0.6238, 0.1573], ["O", 0.2579, 0.0335, 0.9152]]}, "run_times": ["r²SCAN and HSE06 on the channel's crystal in our DFT code (8 atoms): 26 s on 16 vCPUs (Intel Xeon).", "melt, quench and vibrations of the glass with PET-MAD, 6 runs (100 atoms): 2,043 to 2,118 s each on 4 vCPUs (AMD EPYC).", "r²SCAN relaxation of the glass in our DFT code, 6 runs (100 atoms): 109 to 695 s each on 16 vCPUs (AMD EPYC, Intel Xeon).", "levels of the glass in our DFT code, once with HSE06 and twice with dielectric-dependent PBE0, 6 runs (100 atoms): 292 to 590 s each on 16 vCPUs (AMD EPYC, Intel Xeon).", "melt and quench of the insulator on the channel with PET-MAD, 10 runs (214 atoms): 455 to 1,209 s each on 16 vCPUs (AMD EPYC, Intel Xeon).", "r²SCAN relaxation of the stack in our DFT code, 10 runs (214 atoms): 122 to 352 s each on 16 vCPUs (AMD EPYC, Intel Xeon)."]}